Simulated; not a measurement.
{"formula": "Bi2CdCoO6", "space_group": "P1", "property": "magnetic ground state among collinear orders", "method": {"name": "r²SCAN+U (U = 2.3 eV on Co)", "program": "dft", "known_error": "On oxides and halides with a U in our tests, it told rightly whether a magnet has a net moment or is an antiferromagnet in 158 of 184, missed measured ordered moments by 0.3 μB on average, and gave an order to 10 of 11 that really have none. Its competing phases and elements may have used any of our builds. Put on one zero, their energies agreed within 0.13 meV per atom in nine of ten, but about one magnetic run in fifty ended in another state."}, "notes": ["The moments are spins alone, and a site's is that within a sphere whose radius is about 0.4 of its atom's shortest bond.", "A label such as O5 counts that element's sites, in the structure's order.", "The values with spin–orbit coupling rest on a further run, with no atom moved and the spins started along c. All the others leave it out.", "In our tests on oxides, the gap in r²SCAN with a U missed measured ones by 0.5 eV on average, and was about as often too wide as too narrow.", "With a U, an order of the d orbitals can distort a crystal far more than it really does."], "caution": "Some of these results are doubtful; see the notes after them.", "values": {"magnetic_order": "antiferromagnetic", "kind_of_order_is_decided_in_this_method": true, "net_moment_μB_per_formula_unit": 0.0, "site_moments_μB": {"Co": [2.62, -2.62], "O5": [0.04, -0.04], "O3": [0.04, -0.04], "O4": [0.04, -0.04], "O2": [0.03, -0.03], "O6": [0.03, -0.03]}, "with_spin_orbit": {"sizes_of_spin_moments_μB": {"Co": 2.61}}, "without_it_on_the_same_k_points": {"sizes_of_spin_moments_μB": {"Co": 2.62}}, "list_of_orders": [{"order": "the ground state's order (spins opposed in 2/3 of the Co–Co pairs at 5.58 Å and 1/3 at 6.01 Å)", "energy_meV_per_magnetic_atom": -1.8}, {"order": "spins opposed in none of the Co–Co pairs at 5.58 Å and all at 6.01 Å", "energy_meV_per_magnetic_atom": -0.9}, {"order": "parallel spins", "energy_meV_per_magnetic_atom": 0}]}, "structure": {"cell": {"a": 5.564, "b": 5.579, "c": 6.004, "alpha": 117.53, "beta": 90.1, "gamma": 119.83}, "sites": [["Bi", "1a", 0, 0, 0], ["Bi", "1a", 0.484, 0.967, 0.4501], ["Cd", "1a", 0.2706, 0.5407, 0.8115], ["Co", "1a", 0.7867, 0.5786, 0.3713], ["O", "1a", 0.083, 0.5035, 0.1823], ["O", "1a", 0.194, 0.0518, 0.644], ["O", "1a", 0.4275, 0.0958, 0.1759], ["O", "1a", 0.5955, 0.785, 0.644], ["O", "1a", 0.675, 0.7549, 0.1796], ["O", "1a", 0.8554, 0.4504, 0.6442]], "relaxed_in": "r²SCAN+U (U = 2.3 eV on Co)", "starting_structure": "a calculated one from the Alexandria database"}, "ground_state": {"method": "r²SCAN+U", "program": "dft", "energy_above_hull_meV_per_atom": 65}, "notes_on_the_results": {"notes": ["By their coarse meshes of k-points, the list's energies can be several meV off.", "The crystal's structure is within 0.1 Å of space group R3.", "The crystal's relaxation began in space group R3 with 10 atoms in the primitive cell, and didn't keep that symmetry.", "Spins are opposed in 2/3 of the Co–Co pairs at 5.58 Å and in 1/3 at 6.01 Å. The spins form alternating (0 1 −1) layers, 4.6 Å apart.", "This is the lowest state found from 23 collinear starts. The list's distances and energies, per Co, are from rougher runs with fewer k-points, on one structure close to the final one. With the two compared states relaxed and with the full k-points, this state lies 1.8 meV per Co below parallel spins.", "The electrons with a U may settle in several states, and this is the lowest that a search found in this cell. The orbitals with a U have less symmetry than the starting structure, and the atoms were free to follow."]}}